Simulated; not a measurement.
{"molecule": "WSF3", "what": "The cross section and rate for the ionisation of trifluorosulfidotungsten by electrons, with its polarisability, in the gas", "formula": "F3SW", "about": "Each species is calculated as one molecule in vacuum, in its lowest form found. Molecules are chosen to fill series, and some have never been made.", "series": ["The ions of WSFₙ, in the gas"], "method": {"structure": "The lowest form found of the neutral, a doublet, from starts that the learned potential OrbMol-v2 proposed. It was relaxed in ωB97X-D3(BJ), in PySCF.", "cross_section": "The binary-encounter-Bethe (BEB) model of Kim and Rudd (Phys. Rev. A 50, 3954), a formula with no fitted constant, on the binding and kinetic energies of Hartree–Fock orbitals from PySCF 2.15.1. Those are in def2-TZVP. The level with the largest share (75%) of the orbital that ωB97X-D3(BJ)'s ion lacks is moved to ωB97M-V's vertical ionisation energy, as is any that lies above that, and the others keep Hartree–Fock's energies, which are often too deep. The rates depend strongly on those levels, so they're rougher than the peak. It's the total over all the ions that a collision gives, but leaves out excitation followed by autoionisation. Orbitals of like energies are listed together. Atoms beyond Ne have that basis uncontracted, and SBKJC core potentials, after Huo and Kim (Chem. Phys. Lett. 319, 576). Ionisation from those cores is left out.", "on_G₀W₀'s_levels": "The same sum, on ωB97X-D3(BJ)'s orbitals in that basis, with their binding energies from PySCF's G₀W₀ (density-fitted, by analytic continuation), and with no level moved. Each estimates a band of the photoelectron spectrum, without spin–orbit coupling, though beyond about 20 eV a real band often breaks up into satellites. Levels that DFT puts deeper than 40 eV only keep DFT's energies, and are marked so. A level's make-up is Löwdin's, in the free atoms' orbitals. Each spin has levels of its own, which only roughly stand for the ion's multiplets.", "dipole_and_polarisability": "ωB97M-V without its VV10 term, in PySCF, with all electrons in x2c-TZVPPall and diffuse functions. The polarisability is the electronic part alone, from the dipole in small static fields."}, "checks_against_measurements": ["On 1 measured peak cross section of a transition metal's compound, BEB on Hartree–Fock's levels is off by 0.30 Å² (2.0%), but that is too few to judge. BEB on G₀W₀'s levels is off by 9.7%.", "The rates, and the cross sections away from the peak, aren't checked.", "On 23 measured first photoelectron bands of transition metals' compounds (mostly closed shells), G₀W₀ is off by a mean of 0.25 eV (2.6%) and at most 0.7 eV, which passes the limit of 5% that was set beforehand. Their deeper levels aren't checked.", "On 16 measured polarisabilities (of hydrides, halides, three metallocenes and OsO4), ωB97M-V is off by a mean of 0.31 Å³ (3.6%), which passes the limit of 6% that was set beforehand, as do its trends. It had no case like this one, so this counts as unchecked."], "vertical_ionisation_energy_eV": {"ωB97M-V": 9.01, "PBE0-D3(BJ)": 8.94, "r²SCAN-D4": 8.77, "B2GP-PLYP-D3(BJ)": 8.65, "CCSD(T)": 8.77}, "Hartree–Fock_orbitals_[binding_eV,kinetic_eV,electrons]": [[10.5, 37.2, 1, "moved to the ionisation energy"], [11.5, 29.6, 1], [11.8, 23.6, 2], [13.0, 35.5, 1], [13.4, 28.7, 1], [13.8, 40.8, 1], [18.0, 84.5, 3], [18.5, 83.4, 4], [18.9, 79.0, 2], [19.6, 76.9, 7], [20.5, 78.1, 2], [25.6, 15.8, 2], [43.2, 106.3, 6], [57.1, 50.5, 2], [58.7, 50.3, 3], [59.5, 49.8, 1], [98.6, 36.8, 2], [716.3, 1013.4, 6]], "BEB_cross_section_Å²": {"10 eV": 0.0765, "12 eV": 0.279, "15 eV": 1.1, "20 eV": 2.57, "30 eV": 5.55, "50 eV": 8.35, "70 eV": 9.3, "100 eV": 9.53, "200 eV": 8.22, "500 eV": 5.2, "1000 eV": 3.26}, "its_peak": {"eV": 92, "Å²": 9.55}, "BEB_rate_coefficient_for_Maxwellian_electrons_m³_per_s": {"kT = 2 eV": {"value": 1.9e-16, "with_the_methods'_highest_and_lowest_ionisation_energies": [1.9e-16, 2.1e-16]}, "kT = 3 eV": {"value": 1.5e-15, "with_the_methods'_highest_and_lowest_ionisation_energies": [1.5e-15, 1.6e-15]}, "kT = 5 eV": {"value": 1e-14, "with_the_methods'_highest_and_lowest_ionisation_energies": [1e-14, 1e-14]}, "kT = 10 eV": {"value": 5.6e-14, "with_the_methods'_highest_and_lowest_ionisation_energies": [5.6e-14, 5.7e-14]}}, "on_G₀W₀'s_levels": {"G₀W₀_levels_[binding_eV,kinetic_eV,electrons,make-up]": [[8.8, 49.3, 1, "47% W 5d, 28% S 3p"], [11.2, 27.0, 1, "71% S 3p"], [11.2, 30.7, 2, "70% S 3p"], [11.6, 34.0, 1, "54% S 3p, 30% W 5d"], [12.5, 32.1, 2, "66% S 3p"], [15.4, 86.3, 3, "98% F 2p"], [15.9, 84.0, 4, "96% F 2p"], [16.4, 76.2, 3, "86% F 2p"], [17.0, 71.4, 1, "78% F 2p, 21% W 5d"], [17.0, 77.4, 5, "80% F 2p"], [17.8, 79.2, 2, "80% F 2p"], [21.5, 15.5, 2, "82% S 3s"], [36.9, 107.8, 6, "90% F 2s"], [51.9, 50.0, 3, "97% W 5p", "DFT's"], [52.6, 50.0, 3, "96% W 5p", "DFT's"], [87.9, 37.3, 2, "98% W 5s", "DFT's"], [674.7, 1012.9, 6, "100% F 1s", "DFT's"]], "BEB_cross_section_Å²": {"10 eV": 0.0787, "12 eV": 0.36, "15 eV": 1.35, "20 eV": 3.48, "30 eV": 7.02, "50 eV": 10.1, "70 eV": 11.2, "100 eV": 11.3, "200 eV": 9.63, "500 eV": 6.02, "1000 eV": 3.75}, "its_peak": {"eV": 89, "Å²": 11.4}, "BEB_rate_coefficient_for_Maxwellian_electrons_m³_per_s": {"kT = 2 eV": 2.3e-16, "kT = 3 eV": 1.9e-15, "kT = 5 eV": 1.3e-14, "kT = 10 eV": 7e-14}, "agreement": "Its first level, at 8.83 eV, is 2% below ωB97M-V's vertical ionisation energy without its spin–orbit shift. Its peak is 19% above that on Hartree–Fock's levels, and its rate at kT = 3 eV is 27% above theirs."}, "in_ωB97M-V": {"dipole_moment_D": 0.38, "mean_polarisability_Å³": 9.04}, "atoms_in_ωB97X-D3(BJ)_Å": "W 0.000 0.000 0.000; S 0.595 -1.865 -0.753; F -1.750 0.470 0.445; F 0.169 1.164 -1.423; F 0.670 0.055 1.720", "run_times": ["ωB97X-D3(BJ) relaxations of a neutral species, with its vibrations, and its single points in four functionals and with spin–orbit coupling, and its ions at that structure, its Hartree–Fock orbitals and its dipole in small fields, in PySCF (5 atoms): 840 s on 8 vCPUs (AMD EPYC).", "ωB97X-D3(BJ) single points of a neutral and its cation, with the neutral's Hartree–Fock orbitals and G0W0 levels, in PySCF (5 atoms): 82 s on 4 vCPUs (Intel Xeon)."]}